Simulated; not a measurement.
{"material": "amorphous SiO₂/largely crystalline HfO₂ with an oxide layer of 75% Be and 25% Sc", "family": "dipole layers between amorphous silica and largely crystalline hafnia", "design": {"dopant": "Sc", "codopant": "Be", "share": 75}, "added_cations_1e14_per_cm2": {"Be": 5.44, "Sc": 1.81}, "method": "Learned potentials made this structure. NEP89 quenched the two films, and PET-MAD relaxed them, and then, with every mass set to 25 u, melted the middle of the stack at 5000 K, held it at 3200 K for 4.5 ps, cooled it to 1400 K in 9 ps and then to 100 K, and relaxed it. r²SCAN at 500 eV (PAW, Γ point, dipole correction) then relaxed it for up to 12 steps, towards 0.12 eV/Å. Atoms tagged 0 stayed where the potentials put them, and those tagged 2 moved as one body. The undoped stacks' and crystalline oxides' values were calculated beforehand in the DFT code, with the same PAW files. A threshold shift is the vacuum step of a blank, which is the same stack with a layer of HfO₂, less this stack's.", "check_against_measurements": "This method missed its check: for six elements, differences between mean shifts were 0.32 V off, where 0.25 was allowed and predicting no change gives 0.44. That supports a large change's direction, and not its size. The other quantities are unchecked. No measured shift was compared for Be. Measured with Sc alone, in other stacks: −0.05 V for a whole film of its oxide, with fixed charge taken out (Adachi et al., ECS Transactions 11(4), 157, 2007).", "limits": "There is no silicon channel, gate metal or fixed charge, and the layer was put at the interface by hand. The potentials have no explicit long-range electrostatics. PET-MAD's energies favour large dipoles more than r²SCAN's do, so it probably exaggerates differences between layers. The slab's free faces can set its gap. The melt's height is fixed by an assumed volume for each oxide, which the added thickness mostly repeats.", "note": "This is one small glass. Its step scatters from glass to glass by 0.6 to 1.2 V, depending on the layer, so only the mean of many is a prediction. A state's shares are as the DFT code divides it among the atoms, and another division would give other shares.", "zero_of_the_shifts": "The blank only adds HfO₂ to HfO₂, which should shift nothing, yet its vacuum step lies 0.26 ± 0.05 V from that of the stack with no layer, for an unknown cause. So the zero of these shifts is unsure by about that much, and those from the blank were mostly more negative than the measured ones.", "threshold_shift_of_all_cells_V": {"mean": 0.051, "standard_error": 0.065, "cells": 128, "mean_from_the_stack_with_no_layer": 0.316}, "r2SCAN": {"vacuum_step_hafnia_less_silica_eV": -0.512, "slab_gap_eV": 3.899, "highest_filled_state_shares": {"O": 0.95, "Si": 0.0, "Hf": 0.05, "Be": 0.0, "Sc": 0.0}, "lowest_empty_state_shares": {"O": 0.33, "Si": 0.01, "Hf": 0.21, "Be": 0.01, "Sc": 0.44}, "threshold_shift_V": -0.454, "largest_force_left_eV_per_angstrom": 0.09, "dopants": {"Be": {"effective_coordination_number": 3.07, "oxygen_bond_angstrom": 1.564, "share_of_its_oxygens_on_Si": 0.5, "share_of_its_oxygens_on_Hf": 0.5}, "Sc": {"effective_coordination_number": 4.19, "oxygen_bond_angstrom": 2.055, "share_of_its_oxygens_on_Si": 0.5, "share_of_its_oxygens_on_Hf": 0.8}}, "Si_O_Si_bridges": 40, "oxygens_on_one_Si": 17, "O_O_bonds": 0}, "HSE06_on_that_structure": {"vacuum_step_hafnia_less_silica_eV": -0.526, "slab_gap_eV": 5.046}, "structure_from_the_learned_potentials": {"cell_angstrom": [10.5, 10.5, 28.0], "elements": "O Si Si Si O O O Si O O O O O O O Si O O Si Si O O Si O O Si O O Si O Si O Si O Si O O O Si O O O O O Si Si O O O Si O O O O Si O O Si O O O O O Si O Si O Si Si Si O O O O Hf O O O Hf Hf O Hf O Hf Hf O O Hf O O O O Hf O O O O Hf Hf O O O Hf O O Hf O O O O Hf O Hf Hf O O Hf Hf Hf O O O O O O O O O Hf O O Hf Hf Hf Hf O O O O Hf O O O O Be O O O Be O Be O Be O Be O Be Sc O O Sc", "tags": "00010101100101010011101101110001011110000001000010010101011110101100010112121211111222221212111212222222112122211212121121221211112122121122211111111111111111111", "positions_angstrom": [[7.743, 0.365, 5.67], [9.655, 6.299, 8.289], [7.18, 1.645, 6.545], [8.294, 5.985, 11.1], [1.966, 5.513, 5.872], [2.395, 3.392, 9.755], [10.245, 7.582, 7.504], [2.45, 9.759, 10.391], [3.872, 9.089, 11.132], [6.762, 8.245, 5.476], [7.498, 1.3, 8.123], [8.796, 9.456, 12.448], [8.402, 5.485, 7.638], [4.17, 8.401, 15.433], [0.429, 5.288, 8.21], [8.278, 1.459, 13.773], [3.124, 0.401, 6.896], [3.268, 7.054, 7.634], [9.16, 7.93, 12.901], [3.533, 7.556, 11.818], [6.877, 5.544, 10.49], [9.973, 4.476, 5.919], [5.365, 5.539, 11.051], [3.282, 7.956, 13.372], [5.882, 6.712, 7.463], [9.035, 4.395, 13.606], [4.888, 6.696, 12.148], [7.287, 10.055, 10.22], [1.796, 0.036, 7.766], [5.55, 1.588, 6.346], [4.544, 6.226, 8.221], [2.797, 0.835, 10.562], [3.195, 3.532, 8.313], [9.244, 6.487, 9.869], [1.471, 4.178, 14.569], [6.633, 5.522, 16.862], [0.114, 4.153, 13.689], [1.057, 1.199, 8.661], [6.973, 10.341, 8.672], [4.412, 6.795, 5.336], [4.245, 4.676, 7.839], [9.366, 8.758, 5.484], [4.045, 2.17, 8.422], [7.514, 0.655, 14.986], [7.913, 9.271, 6.065], [8.308, 4.665, 6.241], [7.144, 5.593, 5.437], [2.264, 9.379, 8.812], [8.034, 3.1, 13.977], [2.872, 6.86, 6.057], [5.365, 10.351, 8.314], [4.565, 6.23, 9.811], [7.734, 9.245, 7.713], [10.486, 7.261, 12.382], [6.051, 6.814, 5.851], [0.581, 2.053, 11.196], [7.751, 3.126, 6.215], [7.461, 10.133, 11.823], [9.255, 7.794, 14.544], [5.544, 2.482, 16.689], [7.93, 7.135, 12.188], [1.903, 3.441, 7.301], [8.79, 4.758, 12.06], [0.908, 4.65, 6.778], [2.284, 6.951, 11.097], [3.116, 9.349, 14.532], [0.64, 10.018, 6.795], [0.274, 8.526, 6.304], [4.538, 0.976, 7.464], [1.676, 1.943, 10.034], [1.712, 7.989, 5.666], [7.585, 1.173, 12.323], [9.269, 5.792, 17.773], [2.182, 5.972, 20.842], [0.389, 8.284, 15.718], [10.155, 2.477, 20.636], [5.881, 7.729, 18.886], [2.183, 9.473, 20.845], [4.63, 2.582, 18.604], [5.109, 5.831, 18.456], [1.566, 6.999, 16.629], [2.323, 5.113, 17.49], [0.778, 4.659, 18.803], [3.649, 9.472, 22.243], [6.313, 0.729, 21.141], [7.428, 2.48, 20.844], [4.9, 5.978, 20.659], [6.313, 7.727, 21.141], [6.614, 7.663, 15.164], [4.944, 0.726, 22.616], [1.205, 9.303, 11.252], [7.759, 4.229, 22.66], [10.022, 9.537, 18.545], [2.957, 2.399, 17.039], [6.074, 4.119, 19.041], [7.426, 9.478, 20.846], [3.042, 9.105, 17.977], [3.648, 2.471, 22.243], [8.905, 2.477, 22.224], [10.198, 7.727, 22.59], [7.757, 0.73, 22.658], [10.154, 5.976, 20.636], [3.648, 5.972, 22.241], [4.9, 9.477, 20.66], [5.923, 10.037, 16.786], [2.244, 0.48, 17.621], [2.5, 7.721, 22.659], [0.664, 9.847, 16.885], [2.501, 4.222, 22.659], [4.944, 7.723, 22.616], [1.069, 0.722, 21.124], [5.313, 2.744, 14.181], [4.218, 6.408, 14.686], [1.069, 4.222, 21.121], [3.73, 0.772, 18.909], [2.5, 0.722, 22.664], [6.63, 3.924, 15.589], [8.905, 5.976, 22.223], [3.783, 1.957, 15.219], [2.512, 5.391, 14.299], [10.199, 4.224, 22.592], [0.71, 7.656, 18.975], [10.196, 0.727, 22.591], [4.944, 4.226, 22.617], [4.135, 5.406, 16.439], [4.901, 2.479, 20.66], [6.174, 0.868, 18.937], [9.867, 1.299, 13.659], [4.934, 9.546, 18.539], [3.587, 4.25, 18.782], [2.183, 2.471, 20.845], [8.072, 6.821, 16.196], [1.068, 7.723, 21.121], [8.904, 9.476, 22.224], [7.249, 1.094, 17.156], [7.428, 5.977, 20.844], [9.154, 8.299, 17.059], [8.152, 2.951, 16.74], [7.759, 7.726, 22.658], [6.313, 4.228, 21.142], [10.154, 9.477, 20.636], [8.462, 5.239, 14.898], [0.846, 0.585, 19.024], [3.208, 6.655, 18.481], [10.366, 6.139, 18.985], [5.673, 5.12, 14.146], [2.277, 2.793, 14.309], [8.711, 0.394, 18.146], [0.176, 1.528, 12.466], [6.143, 9.546, 12.572], [5.255, 3.918, 13.17], [1.503, 9.212, 14.427], [1.056, 7.795, 11.499], [3.072, 0.152, 15.724], [4.677, 9.892, 12.302], [5.005, 4.14, 11.706], [2.195, 7.742, 18.056], [9.794, 3.984, 17.477], [4.073, 10.408, 13.631], [0.902, 4.236, 16.13], [6.007, 9.421, 14.869]]}, "structure_after_r2SCAN": {"cell_angstrom": [10.5, 10.5, 28.0], "elements": "O Si Si Si O O O Si O O O O O O O Si O O Si Si O O Si O O Si O O Si O Si O Si O Si O O O Si O O O O O Si Si O O O Si O O O O Si O O Si O O O O O Si O Si O Si Si Si O O O O Hf O O O Hf Hf O Hf O Hf Hf O O Hf O O O O Hf O O O O Hf Hf O O O Hf O O Hf O O O O Hf O Hf Hf O O Hf Hf Hf O O O O O O O O O Hf O O Hf Hf Hf Hf O O O O Hf O O O O Be O O O Be O Be O Be O Be O Be Sc O O Sc", "tags": "00010101100101010011101101110001011110000001000010010101011110101100010112121211111222221212111212222222112122211212121121221211112122121122211111111111111111111", "positions_angstrom": [[7.743, 0.365, 5.67], [9.655, 6.299, 8.289], [7.18, 1.645, 6.545], [8.288, 6.124, 11.078], [1.966, 5.513, 5.872], [2.392, 3.418, 9.745], [10.245, 7.582, 7.504], [2.476, 9.813, 10.379], [3.923, 9.192, 11.092], [6.762, 8.245, 5.476], [7.498, 1.3, 8.123], [8.863, 9.637, 12.347], [8.402, 5.485, 7.638], [4.148, 8.737, 15.462], [0.429, 5.288, 8.21], [8.329, 1.662, 13.772], [3.124, 0.401, 6.896], [3.268, 7.054, 7.634], [9.153, 8.111, 12.828], [3.591, 7.685, 11.832], [6.884, 5.67, 10.456], [9.973, 4.476, 5.919], [5.382, 5.641, 11.041], [3.44, 8.201, 13.36], [5.882, 6.712, 7.463], [9.136, 4.613, 13.598], [4.952, 6.83, 12.119], [7.285, 10.148, 10.223], [1.796, 0.036, 7.766], [5.55, 1.588, 6.346], [4.544, 6.226, 8.221], [2.806, 0.892, 10.535], [3.195, 3.532, 8.313], [9.26, 6.56, 9.846], [1.588, 4.496, 14.473], [6.657, 5.775, 16.781], [0.223, 4.416, 13.591], [1.057, 1.199, 8.661], [6.973, 10.341, 8.672], [4.412, 6.795, 5.336], [4.245, 4.676, 7.839], [9.366, 8.758, 5.484], [4.045, 2.17, 8.422], [7.545, 0.882, 14.977], [7.913, 9.271, 6.065], [8.308, 4.665, 6.241], [7.144, 5.593, 5.437], [2.264, 9.379, 8.812], [8.16, 3.305, 13.98], [2.872, 6.86, 6.057], [5.365, 10.351, 8.314], [4.545, 6.277, 9.802], [7.734, 9.245, 7.713], [10.476, 7.378, 12.398], [6.051, 6.814, 5.851], [0.569, 2.095, 11.171], [7.751, 3.126, 6.215], [7.499, 10.321, 11.811], [9.162, 8.079, 14.47], [5.548, 2.807, 16.652], [7.924, 7.33, 12.104], [1.903, 3.441, 7.301], [8.787, 4.938, 12.066], [0.908, 4.65, 6.778], [2.328, 7.027, 11.192], [3.12, 9.632, 14.504], [0.64, 10.018, 6.795], [0.274, 8.526, 6.304], [4.538, 0.976, 7.464], [1.667, 1.974, 10.02], [1.712, 7.989, 5.666], [7.656, 1.36, 12.308], [9.223, 6.151, 17.684], [2.09, 6.342, 20.757], [0.322, 8.663, 15.61], [10.063, 2.847, 20.55], [5.804, 8.102, 18.793], [2.091, 9.842, 20.76], [4.55, 2.943, 18.527], [5.055, 6.195, 18.387], [1.472, 7.396, 16.549], [2.289, 5.539, 17.388], [0.722, 5.042, 18.687], [3.557, 9.841, 22.157], [6.221, 1.098, 21.056], [7.336, 2.849, 20.758], [4.809, 6.347, 20.573], [6.221, 8.096, 21.056], [6.46, 7.835, 15.079], [4.852, 1.095, 22.53], [1.242, 9.369, 11.256], [7.667, 4.598, 22.574], [9.973, 9.864, 18.457], [2.965, 2.718, 16.923], [5.991, 4.479, 18.961], [7.334, 9.848, 20.761], [2.925, 9.486, 17.899], [3.557, 2.841, 22.158], [8.814, 2.846, 22.138], [10.106, 8.097, 22.505], [7.665, 1.099, 22.573], [10.062, 6.345, 20.55], [3.556, 6.341, 22.155], [4.808, 9.847, 20.574], [5.858, 10.374, 16.723], [2.155, 0.857, 17.517], [2.409, 8.091, 22.574], [0.553, 10.247, 16.745], [2.409, 4.591, 22.573], [4.852, 8.093, 22.531], [0.977, 1.091, 21.038], [5.431, 2.912, 14.144], [4.42, 6.744, 14.671], [0.977, 4.591, 21.036], [3.629, 1.133, 18.825], [2.408, 1.091, 22.578], [6.704, 4.158, 15.562], [8.814, 6.345, 22.138], [3.832, 2.225, 15.151], [2.639, 5.701, 14.267], [10.107, 4.593, 22.506], [0.63, 8.009, 18.888], [10.104, 1.096, 22.506], [4.852, 4.595, 22.532], [4.154, 5.837, 16.426], [4.81, 2.848, 20.575], [6.067, 1.222, 18.867], [9.916, 1.433, 13.696], [4.818, 9.903, 18.468], [3.51, 4.622, 18.67], [2.091, 2.84, 20.76], [8.057, 7.102, 16.121], [0.976, 8.092, 21.036], [8.812, 9.846, 22.138], [7.208, 1.39, 17.147], [7.336, 6.347, 20.759], [9.073, 8.641, 16.948], [8.2, 3.2, 16.735], [7.667, 8.096, 22.572], [6.221, 4.597, 21.056], [10.062, 9.846, 20.55], [8.592, 5.466, 14.9], [0.756, 0.942, 18.918], [3.141, 7.055, 18.417], [10.307, 6.479, 18.905], [5.752, 5.307, 14.113], [2.386, 3.104, 14.202], [8.557, 0.622, 18.22], [0.183, 1.616, 12.465], [6.188, 9.744, 12.574], [5.329, 4.094, 13.171], [1.527, 9.44, 14.291], [1.095, 7.873, 11.55], [2.991, 0.466, 15.618], [4.708, 10.024, 12.286], [5.036, 4.25, 11.706], [2.112, 8.119, 17.978], [9.801, 4.362, 17.32], [4.11, 10.641, 13.574], [0.958, 4.555, 16.019], [5.978, 9.694, 14.848]]}, "run_times": ["melt and quench of 2 cells with the learned potential PET-MAD, 64 runs (161 atoms): 1,920 to 4,810 s each on 4 vCPUs (AMD EPYC, Intel Xeon).", "r²SCAN relaxation, 128 runs (161 atoms): 111 to 1,269 s each on 16 vCPUs (AMD EPYC, Intel Xeon).", "HSE06 single point, 4 runs (161 atoms): 605 to 812 s each on 16 vCPUs (AMD EPYC, Intel Xeon)."]}